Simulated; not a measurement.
{"formula": "Sc3Al5", "space_group": "Pnma", "property": "electric field gradients and quadrupole couplings", "method": {"name": "r²SCAN", "program": "dft", "known_error": "In our tests on 74 crystals, 83 quadrupole couplings of various elements lay typically 10% from the measured ones, and within 25% four times in five, though small ones can be far off."}, "notes": ["The gradients are for atoms at rest. Vzz is the tensor's principal value of largest size. A coupling is the size of eQVzz/h, for the isotope's tabulated quadrupole moment Q (Stone, IAEA, INDC(NDS)-0833, 2021). A site's number counts its element's sites in the structure's order."], "caution": "Some of these results are doubtful; see the notes after them.", "structure": {"cell": {"a": 10.962, "b": 9.379, "c": 5.815}, "sites": [["Sc", "4c", 0.0497, 0.25, 0.1482], ["Sc", "8d", 0.1408, 0.5097, 0.6149], ["Al", "4c", 0.0072, 0.25, 0.6257], ["Al", "4c", 0.2505, 0.25, 0.8537], ["Al", "4c", 0.2762, 0.25, 0.3873], ["Al", "8d", 0.0989, 0.5481, 0.1237]], "relaxed_in": "r²SCAN", "starting_structure": "a guess, made by putting other elements into another crystal's structure, and relaxing or resizing it with learned potentials"}, "values": {"sites": {"Sc1": {"Vzz_1e21_V_per_m2": 0.23, "asymmetry": 0.02, "isotope": "45Sc", "quadrupole_coupling_size_MHz": 1.2, "highest_NQR_line_MHz": 0.257}, "Sc2": {"Vzz_1e21_V_per_m2": 1.08, "asymmetry": 0.39, "isotope": "45Sc", "quadrupole_coupling_size_MHz": 5.77, "highest_NQR_line_MHz": 1.22}, "Al1": {"Vzz_1e21_V_per_m2": 2.33, "asymmetry": 0.49, "Vzz_axis": "along a (towards a neighbouring Al)", "isotope": "27Al", "quadrupole_coupling_size_MHz": 8.24, "highest_NQR_line_MHz": 2.37}, "Al2": {"Vzz_1e21_V_per_m2": -1.21, "asymmetry": 0.43, "Vzz_axis": "along b", "isotope": "27Al", "quadrupole_coupling_size_MHz": 4.28, "highest_NQR_line_MHz": 1.24}, "Al3": {"Vzz_1e21_V_per_m2": 1.08, "asymmetry": 0.05, "Vzz_axis": "at 54° to its shortest bond (to Al)", "isotope": "27Al", "quadrupole_coupling_size_MHz": 3.84, "highest_NQR_line_MHz": 1.15}, "Al4": {"Vzz_1e21_V_per_m2": 1.11, "asymmetry": 0.95, "Vzz_axis": "at 30° to its shortest bond (to Al)", "isotope": "27Al", "quadrupole_coupling_size_MHz": 3.92, "highest_NQR_line_MHz": 1.05}}}, "ground_state": {"method": "r²SCAN", "program": "dft", "energy_above_hull_meV_per_atom": 50, "magnetic_order": "none"}, "notes_on_the_results": {"notes": ["By Löwdin's projections, Al1's p orbital along the axis of Vzz holds 0.69 electrons, and the two across it 0.88 each on average; Al2's p orbital along the axis of Vzz holds 0.84 electrons, and the two across it 0.71 each on average; Al4's p orbital along the axis of Vzz holds 0.74 electrons, and the two across it 0.85 each on average. These counts move charge from anions to cations, so they compare only between sites with like neighbours, and to about 0.03 electron. In our tests an imbalance of under 0.2 electron followed the gradient poorly.", "At Sc1 and Sc2, a coarser mesh of k-points may change the gradient by up to a quarter, or by 0.04 × 10²¹ V/m² where it is small.", "Where the asymmetry is near 1, Vzz's sign and axis say little."]}, "run_times": {"this_property": ["r²SCAN single point with electric field gradients, 2 runs (32 atoms): 10 s (90 k-points) and 16 s (200 k-points) on 16 vCPUs (Intel Xeon).", "r²SCAN single point (32 atoms, 168 k-points): 25 s on 16 vCPUs (Intel Xeon).", "Together these used 14 vCPU-minutes."]}}